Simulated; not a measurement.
{"formula": "VB", "space_group": "Pnma", "property": "orbital make-up of the electronic states", "method": {"name": "r²SCAN, with Löwdin's projections of the states", "program": "our DFT code", "known_error": "In our tests on 61 crystals, our DFT code and VASP agreed within 0.05 eV on a centre and 1 point on a share nine times in ten, but another choice of orbitals often changes a share by 10 to 60% of itself, and typically moves a centre by 0.1 eV, or by 0.3 for an early metal's d and 0.7 for a metal's p."}, "notes": ["Our DFT code projects the states on free atoms' orbitals, made orthogonal by Löwdin's method, and our own script averages over energy, so counts and shares are approximate.", "A shell's centre is the mean energy of the middle 80% of its filled states, over all its element's atoms, and its marks are the means around their 10% and 90% points. Its count includes its share of the bonds, so a formally empty shell has one too.", "Energies are from the Fermi level, and states are counted down to −17 eV. A shell may have gaps between its marks, so its centre is a mean and needn't be a level. Weight in a distant band can pull a mark far out, and the centre too.", "Densities of states are of both spins, and are converged to about 5%, except beside narrow peaks and in dips. Those at the Fermi level are averaged over about 0.1 eV, so beside a steep edge they take in its tail.", "The rest of the states lies in shells that aren't named, such as most elements' outer s, or in no orbital, as between the atoms. Most metals' empty p shells aren't projected on, so their neighbours' counts and shares take in part of that weight."], "values": {"filled_shells": {"V 3d": {"electrons_per_atom": 3.9, "centre_eV": -2.52, "lower_mark_eV": -5.9, "upper_mark_eV": -0.7}, "B 2p": {"electrons_per_atom": 2.6, "centre_eV": -4.55, "lower_mark_eV": -8.9, "upper_mark_eV": -2.3}}, "states_at_the_fermi_level_per_eV_per_atom": 0.24, "mean_states_per_eV_per_atom_in_ranges_from_the_fermi_level": {"−1.5 to 0 eV": 0.38, "−0.3 to 0 eV": 0.21, "0 to 0.3 eV": 0.28, "0 to 1.5 eV": 0.57}, "shares_at_the_fermi_level_percent": {"V 3d": 91, "B 2p": 7, "the rest": 2}, "states_at_the_fermi_level_per_eV_per_atom_of_its_element": {"V 3d": 0.43, "B 2p": 0.035}}, "structure": {"cell": {"a": 5.647, "b": 2.967, "c": 4.294}, "sites": [["V", "4c", 0.1727, 0.25, 0.12], ["B", "4c", 0.0342, 0.25, 0.608]], "relaxed_in": "r²SCAN", "starting_structure": "a calculated one from the Alexandria database"}, "ground_state": {"method": "r²SCAN", "program": "our DFT code", "energy_above_hull_meV_per_atom": 9, "magnetic_order": "none"}, "notes_on_the_results": {"notes": ["Within 1.5 eV of the Fermi level the density of states, per eV and atom and averaged over about 0.1 eV, is highest (1.03) at +1.45 eV. Within 1.5 eV of the Fermi level it is lowest (0.21) at −0.10 eV.", "The remaining notes are on the crystal's structure and ground state.", "The crystal lies 9 meV per atom above another structure of this formula, a measured one (COD 2107291) in space group Cmcm."]}, "run_times": {"this_property": ["Our DFT code, r²SCAN single point with density of states (8 atoms, 672 k-points, 3,960-point k-mesh for the density of states): 14 s on 16 vCPUs (AMD EPYC)."]}}